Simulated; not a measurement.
{"formula": "Hf2TiN2", "space_group": "C2/m", "property": "dilute substitutional solute", "of": {"solute": "Mn"}, "method": {"name": "r²SCAN supercell, relaxed in a fixed cell and corrected for its strain", "program": "dft", "known_error": "In pure non-magnetic metals, plain r²SCAN missed 22 measured heats of solution by 0.13 eV on average and up to 0.5, 32 changes of volume by 0.6 Å³ and up to 3.8, with transition metals' the worst, and 18 bindings with a vacancy by 0.07 eV and up to 0.2, and all three heats at saturation were 0.3 to 0.7 eV too high; no compound was checked."}, "notes": ["One atom of Mn took the place of one of Ti or Hf or N in a supercell of 60 atoms that repeats every 9.3 Å, and the atoms were relaxed in the fixed cell. Each of five unlike sites was calculated.", "An element's sites are numbered in the order in which the structure lists them.", "The values leave out spin–orbit coupling."], "values": {"replaces": "Ti", "heat_of_solution_from_its_element_eV": 0.85, "chemical_potential_of_the_replaced_atom_for_that_heat_from_its_element_eV": -0.54, "heat_of_solution_at_saturation_eV": 0.95, "change_of_volume_Å3_per_solute_atom": -2.4, "solute_moment_μB": 2.8}, "structure": {"cell": {"a": 10.046, "b": 4.618, "c": 6.15, "beta": 114.09}, "sites": [["Hf", "4i", 0.0182, 0, 0.2659], ["Hf", "4i", 0.3258, 0, 0.8957], ["Ti", "4i", 0.3525, 0, 0.3972], ["N", "4i", 0.1696, 0, 0.0856], ["N", "4i", 0.4943, 0, 0.7496]], "relaxed_in": "r²SCAN", "starting_structure": "a calculated one from the Alexandria database"}, "ground_state": {"method": "r²SCAN", "program": "dft", "energy_above_hull_meV_per_atom": 28, "magnetic_order": "none"}, "notes_on_the_results": {"notes": ["Its heat of solution on Ti is 0.85 eV, counted from antiferromagnetic δ-Mn (space group Im-3m, lower in r²SCAN than its usual form). By these energies the host lies above a mixture of other phases, and so can't grow in equilibrium. The conditions that those would set stand in for its growth, and of them the one that favours the solute most is taken, with a chemical potential, counted from the element at 0 K, of −0.54 eV for Ti, in equilibrium with solid Hf₃N₂ from the Materials Project, solid HfTi₂N₂ from Alexandria and solid HfN from OQMD. The heat would be 1.81 eV on Hf1, 2.22 eV on Hf2, 3.84 eV on N2 and 4.27 eV on N1, in the growth that favours each. So those differences needn't be site preferences. The Mn prefers the site of Ti to that of Hf1 by 0.96 eV where the host is grown poorest in Ti or Hf or N. At saturation the heat on Ti is 0.95 eV, with chemical potentials, counted from the elements at 0 K, of −0.10 eV for Mn and −0.54 eV for Ti, in equilibrium with solid Hf₃N₂ from the Materials Project, solid HfTi₂N₂ from Alexandria, solid HfMn₂ from the Materials Project and solid HfN from OQMD. That heat depends on how stable solid HfTi₂N₂ and solid HfN really are, for which only a predicted structure was used. The higher the heat at saturation, the less dissolves. The host lies 28 meV per atom above its competing phases of other formulas, and is taken as level with them for the chemical potentials, which is a convention: setting them by the host and some of those phases could move a heat by many times that much.", "With the Mn on Ti, relaxing moves the nearest atoms: 3 N by 0.02 Å inwards on average. The Mn ends 0.04 Å off the site, and as nearest neighbours has 3 N at 2.00 to 2.14 Å. By the cell's stress and the host's bulk modulus, each atom of Mn would shrink the crystal by 2.4 Å³, or 19% of a mean atom's volume. The Mn has a moment of 2.78 μB. A real solute's may fluctuate or be screened, which this calculation can't show, and its size and heat depend on it. The cell has a net moment of 2.63 μB, along the solute's.", "On Hf1 the Mn would change the volume by −2.5 Å³, has a moment of 3.65 μB, and has 4 N at 2.22 to 2.33 Å. On Hf2 it would change the volume by −1.4 Å³, has a moment of 3.86 μB, and has 5 N at 2.25 to 2.36 Å. On N2 it would change the volume by +8.6 Å³, ends 0.89 Å off the site, has next to no moment, and has 2 Ti at 2.01 to 2.35 Å, 1 N at 2.18 Å and 1 Hf at 2.28 Å. On N1 it would change the volume by +12.6 Å³, has next to no moment, and has 1 Ti at 2.12 Å and 5 Hf at 2.35 to 2.40 Å.", "No site between the atoms was calculated. Each cell was relaxed again after the Mn had been pushed 0.3 Å off its place, so that no symmetry could hold it. That lowered the cell's energy by 0.12 eV for the lone Mn on N2, and the results above are for that form. A lower form may still have been missed. Zero-point motion and the entropy of vibrations are left out."]}, "run_times": {"this_property": ["Choice of a supercell: 3 s on 16 vCPUs (AMD EPYC).", "r²SCAN single point (10 atoms, 1,134 k-points): 52 s on 16 vCPUs (AMD EPYC).", "r²SCAN single point, 14 runs: from 39 s (10 atoms, 1,134 k-points) to 10 min (60 atoms, 3×3×3 k-mesh, spin-polarised) on 16 vCPUs, summing to 55 min.", "r²SCAN relaxation in a fixed cell, 25 runs (60 atoms, 3×3×3 k-mesh): from 51 s (4 steps) to 5.9 min (spin-polarised, 9 steps) on 16 vCPUs, summing to 63 min.", "Together these used 32 vCPU-hours.", "Its runs, timed or not, include those on the perfect crystal, but not any shared ones behind its elements' energies and its competing phases."]}}